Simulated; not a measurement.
{"formula": "Na2ZnV2O7", "space_group": "P-42_1m", "property": "Seebeck coefficient against doping and temperature", "of": {"carriers": "holes"}, "method": {"name": "Boltzmann equation at a constant relaxation time, on r²SCAN's bands with spin–orbit coupling", "program": "The DFT code and BoltzTraP2 26.3.1", "known_error": "In our only tests with gaps over 1 eV in r²SCAN, on three oxides and TiCoSb, whose gaps reach 2.2 eV, it fell short of all 14 measured coefficients, typically by a third. Our checks add no k-points between the lines that a note describes, so a value can occasionally be off by several times what they show, above all where many bands cross near an edge, as in a supercell."}, "notes": ["Each mass is that of one parabolic band with as many holes and the same conductivity or Seebeck coefficient.", "The values without an axis are for grains of all orientations side by side.", "While one sign of carrier conducts, the coefficient depends on how the relaxation time changes with energy, and not on its length. The second set of values has scattering in proportion to the density of states, which in doped crystals missed measurements by more, nearly always falling short, and sometimes had the wrong sign.", "Doping only moves the Fermi level in the static crystal's bands, which is crude at 10²¹ per cm³. Phonon drag and polarons are left out, and whether the crystal can be so doped or so heated isn't calculated.", "The remaining notes are on the crystal's structure and ground state.", "In a chromate or an alkali metal's vanadate, the gap in r²SCAN can be too wide, as four were by 15 to 23% in our tests."], "caution": "Some of these results are doubtful; see the notes after them.", "structure": {"cell": {"a": 8.248, "c": 5.062}, "sites": [["Na", "4e", 0.1639, 0.6639, 0.4915], ["Zn", "2a", 0, 0, 0], ["V", "4e", 0.3548, 0.8548, 0.0776], ["O", "2c", 0, 0.5, 0.7975], ["O", "4e", 0.3526, 0.8526, 0.7527], ["O", "8f", 0.0954, 0.171, 0.7924]], "relaxed_in": "r²SCAN", "starting_structure": "a calculated one from the Materials Project"}, "values": {"net_doping_per_cm3": [1e+18, 1e+19, 1e+20, 1e+21], "seebeck_coefficient_microvolt_per_K": {"300 K": [696, 498, 301, 121], "600 K": [769, 570, 372, 178], "900 K": [804, 606, 408, 211]}, "seebeck_coefficient_with_scattering_by_density_of_states_microvolt_per_K": {"300 K": [652, 454, 258, 83], "600 K": [735, 536, 339, 152], "900 K": [779, 581, 383, 190]}, "seebeck_coefficient_by_axis_microvolt_per_K": {"a": {"300 K": [689, 491, 294, 108], "600 K": [757, 558, 360, 166], "900 K": [796, 598, 400, 204]}, "c": {"300 K": [702, 504, 308, 132], "600 K": [779, 580, 382, 188], "900 K": [811, 612, 414, 215]}}, "conductivity_over_relaxation_time_1e18_per_ohm_m_s": {"300 K": [0.0057, 0.057, 0.57, 5.3], "600 K": [0.0049, 0.049, 0.48, 4.5], "900 K": [0.0041, 0.041, 0.41, 3.9]}, "conductivity_over_relaxation_time_by_axis_1e18_per_ohm_m_s": {"a": {"300 K": [0.0042, 0.042, 0.42, 3.7], "600 K": [0.0033, 0.033, 0.33, 2.9], "900 K": [0.0027, 0.027, 0.27, 2.5]}, "c": {"300 K": [0.0086, 0.086, 0.86, 8.4], "600 K": [0.008, 0.08, 0.8, 7.7], "900 K": [0.0071, 0.071, 0.7, 6.7]}}, "fermi_level_below_the_valence_band_top_eV": {"300 K": [-0.15, -0.09, -0.02, 0.06], "600 K": [-0.35, -0.23, -0.11, 0.03], "900 K": [-0.57, -0.39, -0.21, -0.02]}, "conductivity_mass_in_electron_masses": {"300 K": [5.0, 5.0, 5.0, 5.3], "600 K": [5.8, 5.8, 5.8, 6.2], "900 K": [6.8, 6.8, 6.8, 7.3]}, "seebeck_mass_in_electron_masses": {"300 K": [4.8, 4.8, 4.8, 4.5], "600 K": [4.2, 4.2, 4.2, 4.0], "900 K": [3.7, 3.7, 3.7, 3.5]}, "highest_power_factor_over_relaxation_time_1e10_W_per_m_K2_s": {"300 K": 8.1, "600 K": 14, "900 K": 17}, "doping_at_that_power_factor_per_cm3": {"300 K": 6e+20, "600 K": 1e+21, "900 K": 1e+21}, "seebeck_coefficient_at_that_power_factor_microvolt_per_K": {"300 K": 156, "600 K": 178, "900 K": 211}, "gap_of_these_bands_eV": 3.58}, "ground_state": {"method": "r²SCAN", "program": "dft", "energy_above_hull_meV_per_atom": 12, "magnetic_order": "none"}, "notes_on_the_results": {"notes": ["The bands have a gap of 3.58 eV, against a gap of 3.58 eV without spin–orbit coupling.", "Within 0.3 eV of their top, the valence bands have maxima at Z (one valley) and at R (2 valleys, 0.08 eV lower). Valleys with a barrier of under 15 meV between them count as one. Where two bands cross, the interpolation can make the crossing look like a valley.", "The sums count the calculated bands' states within 1.2 eV of the band edges, with BoltzTraP2's limit on the Fermi function's argument (fd._FD_XMAX) set to 60. For the second set, our script finds the mean squared velocity at each energy in bins of 0.005 meV, on up to eight randomly shifted k-meshes.", "BoltzTraP2 interpolated the bands from 160 k-points that symmetry leaves distinct, and misses further points near the edges by about 1 meV. The crystal's lattice planes lie up to 8.2 Å apart, so each k-point near a band edge was put on a line of 16 across the zone, at right angles to those planes. As a check, the sums were repeated with lines of half as many, with other random shifts. That changes the given tables of Seebeck coefficients and conductivities by 4% or less, with a coefficient's size taken as at least 86 μV/K and at most 500.", "The highest power factor is sought among the dopings of 10¹⁷ to 10²¹ per cm³ that give the coefficient the carriers' own sign, and leave the Fermi level within 0.5 eV of the gap. At 600 and 900 K it is still rising at one of those limits."]}, "run_times": {"this_property": ["r²SCAN+SOC single point with band energies, 2 runs (24 atoms, 24 k-points): 27 s (bands at 24 k-points) and 33 s (bands at 33 k-points) on 16 vCPUs (AMD EPYC).", "r²SCAN+SOC single point with band energies (24 atoms, 24 k-points, bands at 129 k-points): 5.5 min on 16 vCPUs (Intel Xeon).", "BoltzTraP2, band interpolation and Boltzmann transport, 2 runs (24 atoms, 44 bands): 48 s (76 irreducible k-points) and 56 s (160 irreducible k-points) on 4 vCPUs (AMD EPYC).", "BoltzTraP2, band interpolation and search for valleys (24 atoms, 44 bands, 37 irreducible k-points): 2 s on 4 vCPUs (Intel Xeon).", "Together these used 1.8 vCPU-hours."]}}